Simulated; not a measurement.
{"formula": "Cs3TbF6", "space_group": "Fm-3m", "property": "electric field gradients and quadrupole couplings", "method": {"name": "r²SCAN", "program": "our DFT code", "known_error": "In our tests on 74 crystals, 83 quadrupole couplings of various elements lay typically 10% from the measured ones, and within 25% four times in five, though small ones can be far off."}, "notes": ["The gradients are for atoms at rest. Vzz is the tensor's principal value of largest size. A site's number counts its element's sites in the structure's order.", "The remaining notes are on the crystal's structure and ground state.", "A real form can lie above another if it is made at high pressure or temperature. DFT can also misrank two forms, as r²SCAN puts rutile above anatase, and hcp Co above bcc.", "Tb is calculated as trivalent, with its 4f electrons held in the core, so their moment and levels are left out. Its PAW file is pslibrary's, regenerated with an added f projector that was set by agreement with VASP.", "Tb's filled 4f level can really lie above the anions' bands, and narrow the gap greatly.", "The gap in r²SCAN is usually too narrow, unless a real 4f level lies inside it."], "values": {"sites": {"Cs1": {"Vzz_1e21_V_per_m2": 0.0}, "Cs2": {"Vzz_1e21_V_per_m2": 0.0}, "Tb": {"Vzz_1e21_V_per_m2": 0.0}, "F": {"Vzz_1e21_V_per_m2": -1.05, "asymmetry": 0.0, "Vzz_axis": "along ⟨100⟩ (towards a neighbouring Tb)"}}}, "structure": {"cell": {"a": 9.96}, "sites": [["Cs", "4a", 0, 0, 0], ["Cs", "8c", 0.25, 0.25, 0.25], ["Tb", "4b", 0.5, 0.5, 0.5], ["F", "24e", 0.2812, 0, 0]], "relaxed_in": "r²SCAN", "starting_structure": "a calculated one from the Materials Project"}, "ground_state": {"method": "r²SCAN", "program": "our DFT code", "energy_above_hull_meV_per_atom": 38, "magnetic_order_without_4f_moments": "none"}, "notes_on_the_results": {"notes": ["Among the atoms of F, Vzz lies along 3 different directions.", "By Löwdin's projections, F's p orbital along the axis of Vzz holds 1.86 electrons, and the two across it 1.88 each on average. These counts move charge from anions to cations, so they compare only between sites with like neighbours, and to about 0.03 electron. In our tests an imbalance of under 0.2 electron followed the gradient poorly.", "The remaining notes are on the crystal's structure and ground state.", "The crystal lies 38 meV per atom above another structure of this formula, one from OQMD in space group P2_1/c."]}, "run_times": {"this_property": ["Our DFT code, r²SCAN single point with electric field gradients (10 atoms, 6×6×6 k-mesh): 7 s on 4 vCPUs (AMD EPYC).", "Our DFT code, r²SCAN single point (10 atoms, 6×6×6 k-mesh): 12 s on 4 vCPUs (AMD EPYC).", "Together these used 76 vCPU-seconds."]}}